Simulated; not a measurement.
{"formula": "C11H8O3", "space_group": "P-1", "property": "relaxed structure and formation energy", "method": {"name": "r²SCAN+rVV10", "program": "dft", "known_error": "On molecular and organic crystals with hydrogen in our tests, none with a Hubbard U, it put 14 formation energies 0.1 eV per atom below their measured enthalpies, and made volumes 5% too small, on average. Its competing phases and elements may have used any of our builds. Put on one zero, their energies agreed within 0.13 meV per atom in nine of ten, but about one magnetic run in fifty ended in another state."}, "notes": ["The hull is built from a list of measured and predicted phases of these elements, in the same method. Most of those were relaxed by a learned potential and then loosely by DFT, which in a few left the potential's cell as it was.", "The formation energy leaves out zero-point energy, which matters with so much hydrogen.", "The cohesive energy is relative to free atoms, and not to free molecules.", "An organic compound can lie far above the hull and still keep, since its bonds change only over high barriers.", "The groups are judged by their atoms' distances, and leave out bonds to metals.", "A label such as C1 counts that element's sites, in the structure's order.", "The formation energy is relative to graphite, H₂ molecules and O₂ molecules.", "Our list of phases has no other structure of this formula, so none was compared.", "In a crystal of molecules, the gap in r²SCAN+rVV10 was typically 35 to 45% narrower than by G₀W₀ in our tests."], "structure": {"cell": {"a": 6.612, "b": 6.738, "c": 10.07, "alpha": 72.6, "beta": 85.02, "gamma": 68.63}, "sites": [["C", "2i", 0.0205, 0.1905, 0.3445], ["C", "2i", 0.0656, 0.7439, 0.9341], ["C", "2i", 0.0733, 0.2989, 0.6844], ["C", "2i", 0.0872, 0.2664, 0.8342], ["C", "2i", 0.1048, 0.7159, 0.0811], ["C", "2i", 0.1445, 0.2039, 0.1141], ["C", "2i", 0.1903, 0.1672, 0.253], ["C", "2i", 0.1946, 0.7518, 0.6998], ["C", "2i", 0.234, 0.7217, 0.8389], ["C", "2i", 0.2825, 0.2246, 0.8919], ["C", "2i", 0.3756, 0.724, 0.5989], ["H", "2i", 0.055, 0.17, 0.452], ["H", "2i", 0.093, 0.6511, 0.357], ["H", "2i", 0.3559, 0.1242, 0.287], ["H", "2i", 0.4028, 0.8811, 0.5528], ["H", "2i", 0.3976, 0.6754, 0.8781], ["H", "2i", 0.339, 0.6731, 0.5135], ["H", "2i", 0.4284, 0.2174, 0.8327], ["H", "2i", 0.473, 0.3996, 0.3496], ["O", "2i", 0.2292, 0.2744, 0.6085], ["O", "2i", 0.285, 0.6822, 0.1273], ["O", "2i", 0.3165, 0.1901, 0.0259]], "relaxed_in": "r²SCAN+rVV10", "before_relaxation": {"source": "a measured one from the Crystallography Open Database", "space_group": "P-1", "cell": {"a": 6.694, "b": 7.108, "c": 10.303, "alpha": 71.59, "beta": 84.96, "gamma": 69.84}, "sites": [["C", "2i", 0.0162, 0.2029, 0.3374], ["C", "2i", 0.0686, 0.7422, 0.9329], ["C", "2i", 0.0697, 0.2824, 0.6943], ["C", "2i", 0.0835, 0.2569, 0.8413], ["C", "2i", 0.1067, 0.7197, 0.0766], ["C", "2i", 0.1371, 0.2058, 0.1139], ["C", "2i", 0.1816, 0.1748, 0.2495], ["C", "2i", 0.1952, 0.7394, 0.7051], ["C", "2i", 0.2333, 0.715, 0.8404], ["C", "2i", 0.2734, 0.2145, 0.897], ["C", "2i", 0.3734, 0.7037, 0.6063], ["H", "2i", 0.0452, 0.1831, 0.4283], ["H", "2i", 0.0649, 0.6784, 0.344], ["H", "2i", 0.321, 0.1358, 0.2801], ["H", "2i", 0.3537, 0.8308, 0.5316], ["H", "2i", 0.3724, 0.6795, 0.8703], ["H", "2i", 0.3733, 0.5931, 0.5717], ["H", "2i", 0.3894, 0.2047, 0.8396], ["H", "2i", 0.4931, 0.3355, 0.3476], ["O", "2i", 0.2182, 0.2566, 0.6204], ["O", "2i", 0.2834, 0.6857, 0.122], ["O", "2i", 0.3093, 0.1851, 0.0285]]}}, "values": {"formation_energy_eV_per_atom": -0.216, "energy_above_hull_meV_per_atom": 250, "cohesive_energy_eV_per_atom": 5.31, "band_gap_eV": 2.77, "gap_is_direct": false, "least_direct_gap_eV": 2.82, "density_g_per_cm3": 1.57, "volume_Å3_per_atom": 9.06, "magnetic_order": "none", "covalent_groups_of_non_metals_per_formula_unit": {"C11H8O3": 1}, "dimensions_of_bonding": 0, "is_polar": false, "nearest_neighbours_Å": {"C–H": 1.08, "C–O": 1.22, "C–C": 1.36}, "neighbours": {"C1, C7 and C9": "1 H at 1.08 Å and 2 C at 1.38 to 1.41 Å (C–C–C 118 to 122°)", "C2, C4 and C8": "3 C at 1.36 to 1.50 Å", "C3 and C10": "1 H at 1.08 to 1.11 Å, 1 O at 1.22 to 1.32 Å and 1 C at 1.36 to 1.46 Å (O–C–C 124°)", "C5 and C6": "1 O at 1.23 to 1.37 Å and 2 C at 1.39 to 1.47 Å", "C11": "3 H at 1.09 Å and 1 C at 1.50 Å", "H1, H2, H3, H4, H5, H6, H7 and H8": "1 C at 1.08 to 1.11 Å", "O1 and O2": "1 C at 1.22 to 1.23 Å", "O3": "2 C at 1.32 and 1.37 Å (119° apart)"}, "lowest_mixture_of_other_formulas": [{"formula": "C", "share_of_atoms": 0.477}, {"formula": "H2O", "space_group": "R-3", "share_of_atoms": 0.409, "formation_energy_eV_per_atom": -1.067, "structure_is_from": "the Materials Project"}, {"formula": "CH4", "space_group": "I-43m", "share_of_atoms": 0.114, "formation_energy_eV_per_atom": -0.258, "structure_is_from": "the Materials Project"}], "energy_above_that_mixture_meV_per_atom": 250}, "measured": ["Measured at an unlisted temperature: a = 6.694 Å, b = 7.108 Å, c = 10.303 Å, α = 71.59°, β = 84.96° and γ = 69.84° (Yousuf et al., Acta Crystallographica E, 2012; COD 2236598). The relaxed volume is 8.7% smaller. In the measured cell, the relaxed fractional coordinates put every atom but H within 0.18 Å of its measured place, and every H within 0.68 Å. A measured place of H is often rough, above all where it was found with X-rays, which hardly see H and put it too near the atom that it is bonded to.", "Measured: volume 9.92 Å³/atom (273 K, diffraction)."], "notes_on_the_results": {"notes": ["DFT reaches this structure both by itself and after a learned potential has taken the relaxation's first steps. No distortion of lower symmetry was looked for, except any that an order of spins or orbitals brings, so the crystal may be unstable against one.", "Its volume ends 9% smaller than in the measured structure from which it began. The calculation leaves out thermal and zero-point expansion.", "The strongest bonds, judged by their lengths, form separate C₁₁H₈O₃ groups, and the shortest contact between those is H–O at 2.33 Å. Between atoms other than H it is O–O at 2.96 Å.", "No moments survive from a start with parallel spins.", "The band gap is indirect, from the zone-boundary point k = (0.5, 0, 0) to a point near k = (0.26, 0.43, 0.05). The least direct gap lies at a point near k = (0.19, 0.39, 0). Here k is in the reciprocal axes of the conventional cell."]}, "run_times": {"relaxation_and_ground_state": ["The learned potential PET-MAD, first guess at the structure, which DFT may not use (44 atoms): 27 s on 4 vCPUs (AMD EPYC).", "r²SCAN+rVV10 single point, 2 runs (44 atoms, 24 k-points, spin-polarised): 16 to 19 s each on 16 vCPUs (Intel Xeon).", "r²SCAN+rVV10 relaxation, 5 runs (44 atoms): from 5 s (18 k-points, 3 steps) to 55 s (24 k-points, 15 steps) on 16 vCPUs, summing to 1.8 min.", "r²SCAN+rVV10 single point with band energies, 3 runs (44 atoms, 24 k-points): from 6 s (bands at 30 k-points) to 18 s (bands at 104 k-points) on 16 vCPUs, summing to 36 s.", "Together these used 49 vCPU-minutes."]}}